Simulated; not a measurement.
{"formula": "Sn3O4", "space_group": "P4_2/mbc", "property": "spin–orbit splittings at the band edges", "method": {"name": "r²SCAN with spin–orbit coupling", "program": "dft", "known_error": "In our tests on 11 semiconductors with no atom heavier than tellurium, r²SCAN's split-off energies were typically 5% under the measured ones (in Carrier and Wei, arXiv:cond-mat/0403409), while its gaps are usually too narrow, and its spin splittings have had only one test against measurement (Sakano et al., arXiv:1205.3005)."}, "notes": ["The bands, and so the gap, were made self-consistent with spin–orbit coupling, with no atom moved.", "The crystal has an inversion, which with time reversal keeps every level twofold, so no band's spins are split.", "The remaining notes are on the crystal's structure and ground state.", "The gap in r²SCAN is typically 20 to 30% too narrow, by our tests."], "values": {"r²SCAN_gap_without_the_coupling_eV": 1.85, "r²SCAN_gap_with_the_coupling_eV": 1.84, "valence_top_at": "M", "conduction_bottom_at": "Γ", "valence_spin_splitting_meV": 0, "valence_spin_splitting_coefficient_α_eV_Å": 0, "conduction_spin_splitting_meV": 0, "conduction_spin_splitting_coefficient_α_eV_Å": 0}, "measured": ["Measured on Sn3O4 (phase not stated): band gap 2.9 eV (approximate value).", "Measured on Sn3O4 (phase not stated): optical gap 2.62 eV (hydrothermally grown microspheres)."], "structure": {"cell": {"a": 8.678, "c": 6.222}, "sites": [["Sn", "4d", 0, 0.5, 0.25], ["Sn", "8h", 0.1482, 0.1657, 0], ["O", "8g", 0.3314, 0.8314, 0.25], ["O", "8h", 0.1002, 0.6246, 0]], "relaxed_in": "r²SCAN", "starting_structure": "a guess, made by putting other elements into another crystal's structure, and relaxing or resizing it with learned potentials"}, "ground_state": {"method": "r²SCAN", "program": "dft", "energy_above_hull_meV_per_atom": 38, "magnetic_order": "none"}, "notes_on_the_results": {"notes": ["Without the coupling, neither edge is a threefold level that lies clear of the other bands, so no split-off energy is given."]}, "run_times": {"this_property": ["r²SCAN+SOC single point with band energies (28 atoms, 24 k-points, with a search for the band edges over many further k-points): 23 s on 16 vCPUs (AMD EPYC)."]}}